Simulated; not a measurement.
{"formula": "V4MoRu3", "space_group": "Pmmm", "property": "magnetic ground state among collinear orders", "method": {"name": "r²SCAN", "program": "dft", "known_error": "On metals of V to Ni other than oxides and halides in our tests, it told rightly whether a magnet has a net moment or is an antiferromagnet in 82 of 96, made strong magnets' net moments 14% too large on average, and gave moments to 13 of 22 that have no magnetic order. Its competing phases and elements may have used any of our builds. Put on one zero, their energies agreed within 0.13 meV per atom in nine of ten, but about one magnetic run in fifty ended in another state."}, "notes": ["The moments are spins alone, and a site's is that within a sphere whose radius is about 0.4 of its atom's shortest bond.", "A label such as V1 counts that element's sites, in the structure's order.", "The polarisation is averaged over about 0.1 eV.", "Moments that are too large can reverse the polarisation's sign, as they do in iron.", "In our tests r²SCAN made most magnetic metals' net moments too large, a few by over half. A weak moment can be several times too large, and even a large one may not be real."], "caution": "Some of these results are doubtful; see the notes after them.", "structure": {"cell": {"a": 3.007, "b": 4.25, "c": 8.503}, "sites": [["V", "1a", 0, 0, 0], ["V", "1c", 0, 0, 0.5], ["V", "2r", 0, 0.5, 0.2467], ["Mo", "1f", 0.5, 0.5, 0], ["Ru", "1h", 0.5, 0.5, 0.5], ["Ru", "2s", 0.5, 0, 0.2557]], "relaxed_in": "r²SCAN", "starting_structure": "a calculated one from the Alexandria database"}, "values": {"magnetic_order": "ferromagnetic", "kind_of_order_is_decided_in_this_method": true, "net_moment_μB_per_formula_unit": 1.35, "magnetisation_T": 0.15, "site_moments_μB": {"V1": 0.41, "V2": 0.63, "V3": 0.42, "Mo": -0.23, "Ru1": -0.12, "Ru2": -0.16}, "spin_polarisation_at_fermi_level_percent": 64, "list_of_orders": [{"order": "parallel spins", "energy_meV_per_magnetic_atom": 0}, {"order": "spins opposed in all of the V2–V2 pairs at 4.25 Å (0.4 μB on only 1/4 of the V and no moment on Mo)", "energy_meV_per_magnetic_atom": 7.1}, {"order": "spins opposed in all of the V2–V2 pairs at 4.25 Å (0.3 μB on only 1/4 of the V and no moment on Mo)", "energy_meV_per_magnetic_atom": 7.3}]}, "ground_state": {"method": "r²SCAN", "program": "dft", "energy_above_hull_meV_per_atom": 8}, "notes_on_the_results": {"notes": ["By their coarse meshes of k-points, the list's energies can be several meV off.", "DFT often gives a metal weak moments that the real one lacks, so this one's may not be real.", "This is the lowest state found from 25 collinear starts. The list's distances and energies, per V, are from rougher runs with fewer k-points, on the structure relaxed from parallel spins. With the two compared states relaxed and with the full k-points, the best other state lies 7.5 meV per V higher. The list leaves out further states, from +9.3 up."]}}